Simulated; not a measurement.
{"series": "On surfaces of HfF₄, a metal atom takes 1 hfac in exchange for the surface's halide", "what_changes": "the face or the site", "about": "These values are gathered from the members' own records, and the series may have further members that aren't given here. A pair of members is compared in the methods that have both. The methods disagree on it if two put it in opposite orders, each by more than any stated margin, and it's otherwise too close to tell if one is within that margin. Signs are counted likewise. A percentage is null where the mean size is within the margin. Agreement between methods doesn't show that they're right.", "quantities": [{"quantity": "the energy to take up the last ligand from its acid, in eV", "methods_and_checks": ["A model of a step in thermal atomic layer etching. Materials and reagents are varied systematically, so this pair needn't be a known or workable etch. Each value is the energy of its equation's right side less the left, so a large positive one is a very unfavourable step. What isn't in square brackets is a gas. Each gas is the one written molecule, though some would condense or form dimers, as those of Al and Ga do strongly. Plane-wave PAW DFT, with no zero-point terms. Learned potentials proposed the structures, r²SCAN+rVV10 converged them, and any other method is a single point on those. RPBE has no dispersion term, so can put a state that dispersion binds, as it does a large adsorbed molecule, far too high. This sort missed our check against the temperatures at which chlorosilanes and TiCl₄ begin to etch fluoride powders, which tests only an order. Over 17 cases, the energy of an atom's whole removal from one flat face in r²SCAN+rVV10 put 28 of 38 like pairs (74%) in the measured order, where the mark was 75% and chance gives 50%. Those cases rest on seven slabs, and no other ligand or sort of surface was tested. With two or more ligands on the atom, one search alone can miss a far lower form. "], "members": [{"member": "HfF₄(-111)", "note": "[surface] + Hhfac → [Hf with 1 hfac] + HF. hfac is hexafluoroacetylacetonate. This slab ends otherwise than ZrF₄'s of the same face, with two terminal F on the site for one, so their difference isn't the element's.", "r²SCAN+rVV10": -0.62, "HSE06-D3(BJ)": -0.47, "rev-vdW-DF2": -0.32, "RPBE": 0.65, "ωB97M-V": -0.64}, {"member": "HfF₄(100)", "note": "[surface] + Hhfac → [Hf with 1 hfac] + HF. hfac is hexafluoroacetylacetonate.", "r²SCAN+rVV10": -0.82, "HSE06-D3(BJ)": -0.67, "rev-vdW-DF2": -0.48, "RPBE": 0.56, "ωB97M-V": -0.87}, {"member": "HfF₄(100) with one added HfF₄ unit", "note": "[surface] + Hhfac → [Hf with 1 hfac] + HF. It starts from a rebuilt surface, 0.09 eV below the prepared one in r²SCAN+rVV10, in which the Hf atom has 6 F as neighbours. HSE06-D3(BJ), rev-vdW-DF2 and above all RPBE put the prepared surface below the rebuilt one, which shifts their values wherever only one side is rebuilt. With 1 hfac, 1 of the surface's own F has gone to a new site, and that state's energy includes this, on which the methods can differ much. hfac is hexafluoroacetylacetonate.", "r²SCAN+rVV10": -0.57, "ωB97M-V": -0.61}, {"member": "amorphous HfF₄", "note": "[surface] + Hhfac → [Hf with 1 hfac] + HF. hfac is hexafluoroacetylacetonate. Its own record lists a doubt.", "r²SCAN+rVV10": -0.64, "HSE06-D3(BJ)": -0.61, "rev-vdW-DF2": -0.46, "RPBE": 0.18}]}, {"quantity": "the energy for the atom to leave with its ligands, in eV", "methods_and_checks": ["A model of a step in thermal atomic layer etching. Materials and reagents are varied systematically, so this pair needn't be a known or workable etch. Each value is the energy of its equation's right side less the left, so a large positive one is a very unfavourable step. What isn't in square brackets is a gas. Each gas is the one written molecule, though some would condense or form dimers, as those of Al and Ga do strongly. Plane-wave PAW DFT, with no zero-point terms. Learned potentials proposed the structures, r²SCAN+rVV10 converged them, and any other method is a single point on those. RPBE has no dispersion term, so can put a state that dispersion binds, as it does a large adsorbed molecule, far too high. This sort missed our check against the temperatures at which chlorosilanes and TiCl₄ begin to etch fluoride powders, which tests only an order. Over 17 cases, the energy of an atom's whole removal from one flat face in r²SCAN+rVV10 put 28 of 38 like pairs (74%) in the measured order, where the mark was 75% and chance gives 50%. Those cases rest on seven slabs, and no other ligand or sort of surface was tested. With two or more ligands on the atom, one search alone can miss a far lower form. "], "members": [{"member": "HfF₄(-111)", "note": "[Hf with 1 hfac] → [vacancy] + HfF₃(hfac). This slab ends otherwise than ZrF₄'s of the same face, with two terminal F on the site for one, so their difference isn't the element's.", "r²SCAN+rVV10": 3.45, "HSE06-D3(BJ)": 3.15, "rev-vdW-DF2": 2.66, "RPBE": 0.72, "ωB97M-V": 3.42}, {"member": "HfF₄(100)", "note": "[Hf with 1 hfac] → [vacancy] + HfF₃(hfac).", "r²SCAN+rVV10": 4.33, "HSE06-D3(BJ)": 3.79, "rev-vdW-DF2": 3.16, "RPBE": 0.45, "ωB97M-V": 4.38}, {"member": "HfF₄(100) with one added HfF₄ unit", "note": "[Hf with 1 hfac] → [vacancy] + HfF₃(hfac). It starts from a rebuilt surface, 0.09 eV below the prepared one in r²SCAN+rVV10, in which the Hf atom has 6 F as neighbours. HSE06-D3(BJ), rev-vdW-DF2 and above all RPBE put the prepared surface below the rebuilt one, which shifts their values wherever only one side is rebuilt. With 1 hfac, 1 of the surface's own F has gone to a new site, and that state's energy includes this, on which the methods can differ much.", "r²SCAN+rVV10": 2.65, "HSE06-D3(BJ)": 2.23, "rev-vdW-DF2": 1.93, "RPBE": 0.01, "ωB97M-V": 2.71}, {"member": "amorphous HfF₄", "note": "[Hf with 1 hfac] → [vacancy] + HfF₃(hfac). Its own record lists a doubt.", "r²SCAN+rVV10": 3.5, "HSE06-D3(BJ)": 3.22, "rev-vdW-DF2": 2.68, "ωB97M-V": 3.56}]}, {"quantity": "the energy of the whole removal from this site, in eV", "methods_and_checks": ["A model of a step in thermal atomic layer etching. Materials and reagents are varied systematically, so this pair needn't be a known or workable etch. Each value is the energy of its equation's right side less the left, so a large positive one is a very unfavourable step. What isn't in square brackets is a gas. Each gas is the one written molecule, though some would condense or form dimers, as those of Al and Ga do strongly. Plane-wave PAW DFT, with no zero-point terms. Learned potentials proposed the structures, r²SCAN+rVV10 converged them, and any other method is a single point on those. RPBE has no dispersion term, so can put a state that dispersion binds, as it does a large adsorbed molecule, far too high. This sort missed our check against the temperatures at which chlorosilanes and TiCl₄ begin to etch fluoride powders, which tests only an order. Over 17 cases, the energy of an atom's whole removal from one flat face in r²SCAN+rVV10 put 28 of 38 like pairs (74%) in the measured order, where the mark was 75% and chance gives 50%. Those cases rest on seven slabs, and no other ligand or sort of surface was tested. With two or more ligands on the atom, one search alone can miss a far lower form. "], "members": [{"member": "HfF₄(-111)", "note": "[surface] + Hhfac → [vacancy] + HfF₃(hfac) + HF. This slab ends otherwise than ZrF₄'s of the same face, with two terminal F on the site for one, so their difference isn't the element's.", "r²SCAN+rVV10": 2.83, "HSE06-D3(BJ)": 2.68, "rev-vdW-DF2": 2.34, "RPBE": 1.36, "ωB97M-V": 2.77}, {"member": "HfF₄(100)", "note": "[surface] + Hhfac → [vacancy] + HfF₃(hfac) + HF.", "r²SCAN+rVV10": 3.51, "HSE06-D3(BJ)": 3.11, "rev-vdW-DF2": 2.68, "RPBE": 1.01, "ωB97M-V": 3.51}, {"member": "HfF₄(100) with one added HfF₄ unit", "note": "[surface] + Hhfac → [vacancy] + HfF₃(hfac) + HF. It starts from a rebuilt surface, 0.09 eV below the prepared one in r²SCAN+rVV10, in which the Hf atom has 6 F as neighbours. HSE06-D3(BJ), rev-vdW-DF2 and above all RPBE put the prepared surface below the rebuilt one, which shifts their values wherever only one side is rebuilt.", "r²SCAN+rVV10": 2.08, "HSE06-D3(BJ)": 1.49, "rev-vdW-DF2": 1.25, "ωB97M-V": 2.09}, {"member": "amorphous HfF₄", "note": "[surface] + Hhfac → [vacancy] + HfF₃(hfac) + HF. Its own record lists a doubt.", "r²SCAN+rVV10": 2.86, "HSE06-D3(BJ)": 2.61, "rev-vdW-DF2": 2.21, "ωB97M-V": 2.88}]}]}